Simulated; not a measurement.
{"material": "amorphous SiO₂/largely crystalline HfO₂ with an oxide layer of Tb, at 10.9×10¹⁴ cations/cm²", "family": "thinner and thicker dipole layers between amorphous silica and largely crystalline hafnia", "design": {"dopant": "Tb", "codopant": null, "share": 50, "cations": 12}, "added_cations_1e14_per_cm2": {"Tb": 10.88}, "method": "Learned potentials made this structure. NEP89 quenched the two films, and PET-MAD relaxed them, and then, with every mass set to 25 u, melted the middle of the stack at 5000 K, held it at 3200 K for 4.5 ps, cooled it to 1400 K in 9 ps and then to 100 K, and relaxed it. r²SCAN in our DFT code at 500 eV (PAW, Γ point, dipole correction) then relaxed it for up to 12 steps, towards 0.12 eV/Å. Atoms tagged 0 stayed where the potentials put them, and those tagged 2 moved as one body. The undoped stacks' and crystalline oxides' values were calculated beforehand in our DFT code, with the same PAW files. A threshold shift is the vacuum step of a blank, which is the same stack with a layer of HfO₂, less this stack's. The learned potential is poor for open 4f shells, so it melted Y in place of Tb, and only the DFT relaxation tells the two apart. There Tb is trivalent, with its 4f electrons held in the core, so their levels are left out of the gap. The blank's layer has as many cations as this one. What HSE06 adds to the blank is taken from a blank with eight. No cell was tested for whether bonds still join the silica to the hafnia.", "check_against_measurements": "At this dose the method failed its check. With La, Al and Y, mean shifts from the blank were 0.37 V off, where predicting no shift gives 0.29, though the three came out in the measured order. From the stack with no layer, which wasn't the check's zero, they were 0.20 V off. The measured values were interpolated or scaled from other doses, and the other elements and quantities are unchecked at this one. No measured shift was compared for Tb.", "limits": "There is no silicon channel, gate metal or fixed charge, and the layer was put at the interface by hand. The potentials have no explicit long-range electrostatics. PET-MAD's energies favour large dipoles more than r²SCAN's do, so it probably exaggerates differences between layers. The slab's free faces can set its gap. The melt's height is fixed by an assumed volume for each oxide, which the added thickness mostly repeats.", "note": "This is one small glass. Its step scatters from glass to glass by 0.6 to 1.2 V, depending on the layer, so only the mean of many is a prediction. A state's shares are as our DFT code divides it among the atoms, and another division would give other shares.", "caution": "Some of these results are doubtful; see the notes after them.", "zero_of_the_shifts": "The blank only adds HfO₂ to HfO₂, which should shift nothing, yet its vacuum step lies 0.41 ± 0.05 V from that of the stack with no layer, for an unknown cause. So the zero of these shifts is unsure by about that much, and those from the blank were mostly more negative than the measured ones.", "threshold_shift_of_all_cells_V": {"mean": -0.633, "standard_error": 0.089, "cells": 128, "mean_from_the_stack_with_no_layer": -0.223}, "r2SCAN": {"vacuum_step_hafnia_less_silica_eV": -0.246, "slab_gap_eV": 3.922, "highest_filled_state_shares": {"Si": 0.0, "O": 0.94, "Hf": 0.02, "Tb": 0.03}, "lowest_empty_state_shares": {"Si": 0.28, "O": 0.64, "Hf": 0.01, "Tb": 0.07}, "threshold_shift_V": -2.004, "largest_force_left_eV_per_angstrom": 0.394, "dopants": {"Tb": {"effective_coordination_number": 5.53, "oxygen_bond_angstrom": 2.29, "share_of_its_oxygens_on_Si": 0.37, "share_of_its_oxygens_on_Hf": 0.58}}, "Si_O_Si_bridges": 41, "oxygens_on_one_Si": 13, "O_O_bonds": 0}, "structure_from_the_learned_potentials": {"cell_angstrom": [10.5, 10.5, 31.0], "elements": "Si O O O O Si Si O O O Si O Si O O Si Si O Si Si O O O O O O O Si O O Si O O O O O O O Si O Si Si O O Si O Si O O O O Si O O O O Si O O O Si O O Si O O Si O O Si Si Si O Hf Hf O O O O O O O O Hf O Hf O O O O O Hf O Hf O Hf O O O O O Hf Hf O O Hf Hf O O O O O Hf Hf O O O O Hf Hf O O O O Hf Hf O O O O Hf Hf O O Hf Hf O Hf Hf O O O Hf O O Tb O Tb O O O Tb O Tb Tb O Tb O Tb O Tb Tb O Tb O O O O O O Tb O Tb O", "tags": "000001011011011100101010101100101100001101100101011011011110000110100100221222121111112221212121122121112212111222111122122112111222222112212211111111111111111111111111111111", "positions_angstrom": [[2.89, 8.423, 6.075], [7.888, 6.806, 6.423], [8.286, 2.009, 7.401], [9.665, 8.575, 5.927], [4.387, 8.602, 5.499], [7.601, 4.095, 14.119], [6.776, 9.222, 8.956], [4.282, 4.035, 9.454], [8.876, 3.703, 13.003], [8.072, 8.752, 8.092], [7.569, 9.688, 14.131], [10.139, 7.213, 12.706], [1.938, 3.24, 7.142], [7.294, 10.477, 9.867], [1.065, 7.275, 14.944], [8.029, 4.847, 9.711], [1.843, 8.073, 8.616], [3.144, 2.26, 6.662], [1.044, 7.632, 13.331], [1.388, 6.0, 6.616], [5.564, 2.257, 10.964], [4.971, 0.527, 5.91], [1.522, 9.156, 12.951], [1.742, 9.541, 5.717], [8.785, 3.579, 10.297], [8.966, 5.626, 8.611], [7.377, 5.778, 10.758], [9.059, 2.764, 11.682], [0.643, 9.047, 8.075], [0.4, 2.81, 6.838], [0.301, 0.856, 10.426], [2.182, 4.626, 6.379], [4.175, 6.802, 10.893], [8.027, 1.544, 11.831], [7.006, 9.18, 5.664], [5.868, 2.868, 6.354], [1.496, 6.551, 8.148], [10.315, 5.756, 6.319], [2.562, 10.073, 12.078], [6.119, 8.32, 10.154], [8.16, 8.385, 6.498], [8.163, 0.059, 11.231], [9.706, 10.228, 10.867], [10.125, 0.452, 6.447], [8.85, 5.644, 6.988], [1.77, 0.239, 10.763], [0.329, 9.528, 6.537], [1.955, 7.979, 10.219], [4.987, 1.571, 8.413], [0.037, 2.147, 11.426], [2.19, 6.7, 12.626], [9.874, 1.693, 7.419], [2.964, 0.766, 13.107], [7.784, 9.527, 12.451], [2.157, 7.042, 5.639], [5.906, 7.596, 12.697], [5.063, 8.058, 11.41], [2.056, 5.351, 10.42], [8.254, 8.355, 14.777], [5.635, 9.435, 7.829], [4.702, 1.822, 6.821], [6.578, 3.609, 8.715], [3.113, 8.473, 7.692], [2.585, 6.698, 11.061], [7.325, 3.749, 19.57], [1.97, 3.516, 8.727], [2.763, 3.948, 10.068], [10.328, 1.296, 8.903], [8.047, 4.34, 6.524], [5.285, 2.772, 9.513], [7.188, 3.207, 7.246], [5.518, 9.542, 6.216], [3.534, 2.263, 23.673], [0.033, 0.793, 25.066], [2.323, 1.354, 15.112], [7.029, 2.262, 23.678], [5.279, 4.75, 25.443], [5.284, 7.191, 25.494], [0.332, 1.445, 19.29], [5.285, 10.0, 25.439], [3.132, 4.139, 19.686], [5.975, 9.518, 14.446], [8.68, 8.777, 21.798], [3.602, 10.15, 21.308], [7.746, 1.095, 20.525], [3.424, 3.329, 21.389], [0.03, 4.791, 23.486], [0.028, 7.514, 23.681], [0.039, 10.042, 23.482], [1.93, 1.65, 17.142], [1.786, 9.997, 25.437], [6.325, 1.694, 18.831], [3.531, 4.791, 23.487], [1.919, 7.909, 19.726], [0.032, 2.265, 23.68], [7.02, 4.804, 21.297], [3.022, 1.482, 21.107], [3.532, 7.512, 23.683], [8.78, 4.75, 25.442], [0.587, 6.588, 20.415], [7.036, 7.51, 23.675], [4.895, 10.309, 15.9], [1.176, 10.478, 18.223], [2.222, 8.696, 21.604], [1.786, 1.938, 25.489], [3.534, 0.792, 25.064], [7.061, 9.878, 21.326], [8.778, 7.195, 25.501], [0.106, 9.092, 19.54], [9.006, 6.886, 18.053], [1.548, 3.757, 21.887], [3.538, 10.037, 23.482], [7.032, 6.044, 25.07], [8.78, 3.38, 23.968], [5.396, 3.501, 21.814], [1.417, 8.156, 17.648], [5.366, 0.274, 20.103], [10.25, 10.216, 16.818], [7.031, 0.795, 25.069], [8.781, 8.63, 23.966], [5.268, 8.962, 21.805], [1.779, 4.747, 25.442], [8.786, 10.003, 25.434], [8.669, 6.051, 21.122], [10.43, 4.941, 21.355], [1.781, 8.628, 23.965], [0.436, 2.014, 14.718], [4.449, 1.654, 15.211], [5.895, 6.046, 20.379], [5.28, 1.943, 25.496], [5.281, 3.382, 23.968], [5.285, 8.628, 23.967], [1.776, 7.189, 25.495], [7.032, 10.04, 23.485], [0.027, 6.043, 25.071], [9.126, 7.771, 20.012], [10.216, 4.1, 19.475], [1.782, 3.38, 23.966], [3.529, 6.042, 25.073], [8.285, 2.095, 18.034], [8.78, 1.943, 25.495], [7.033, 4.788, 23.487], [9.171, 2.36, 19.916], [2.926, 9.765, 19.3], [8.221, 3.581, 15.524], [10.03, 8.083, 16.482], [4.952, 8.3, 16.703], [5.256, 8.769, 18.844], [0.076, 4.276, 16.622], [5.161, 2.982, 17.952], [6.32, 5.436, 16.928], [4.609, 3.974, 15.804], [8.058, 0.586, 14.664], [8.05, 7.075, 12.391], [6.094, 7.052, 15.142], [3.971, 9.301, 11.661], [1.568, 3.608, 18.157], [2.83, 3.088, 11.396], [9.248, 1.581, 16.055], [3.064, 4.952, 17.132], [8.361, 4.722, 17.59], [4.846, 5.149, 18.735], [7.661, 5.72, 14.081], [4.364, 2.497, 12.752], [8.919, 3.476, 21.751], [2.932, 10.01, 15.833], [4.298, 6.05, 15.004], [3.644, 7.136, 18.9], [2.717, 3.369, 14.557], [6.09, 3.586, 13.862], [2.994, 7.101, 16.456], [5.954, 0.18, 17.547], [0.666, 4.136, 14.588], [7.321, 8.719, 19.628]]}, "structure_after_r2SCAN": {"cell_angstrom": [10.5, 10.5, 31.0], "elements": "Si O O O O Si Si O O O Si O Si O O Si Si O Si Si O O O O O O O Si O O Si O O O O O O O Si O Si Si O O Si O Si O O O O Si O O O O Si O O O Si O O Si O O Si O O Si Si Si O Hf Hf O O O O O O O O Hf O Hf O O O O O Hf O Hf O Hf O O O O O Hf Hf O O Hf Hf O O O O O Hf Hf O O O O Hf Hf O O O O Hf Hf O O O O Hf Hf O O Hf Hf O Hf Hf O O O Hf O O Tb O Tb O O O Tb O Tb Tb O Tb O Tb O Tb Tb O Tb O O O O O O Tb O Tb O", "tags": "000001011011011100101010101100101100001101100101011011011110000110100100221222121111112221212121122121112212111222111122122112111222222112212211111111111111111111111111111111", "positions_angstrom": [[2.89, 8.423, 6.075], [7.888, 6.806, 6.423], [8.286, 2.009, 7.401], [9.665, 8.575, 5.927], [4.387, 8.602, 5.499], [7.565, 4.396, 13.95], [6.776, 9.222, 8.956], [4.303, 4.055, 9.402], [8.813, 3.876, 12.914], [8.072, 8.752, 8.092], [7.596, 10.054, 14.028], [10.064, 7.564, 12.509], [1.938, 3.24, 7.142], [7.286, 10.519, 9.791], [0.941, 7.446, 14.801], [8.003, 4.862, 9.692], [1.843, 8.073, 8.616], [3.144, 2.26, 6.662], [0.956, 7.797, 13.199], [1.388, 6.0, 6.616], [5.65, 2.243, 10.895], [4.971, 0.527, 5.91], [1.661, 9.209, 12.858], [1.742, 9.541, 5.717], [8.871, 3.67, 10.257], [8.966, 5.626, 8.611], [7.321, 5.796, 10.709], [9.092, 2.88, 11.666], [0.643, 9.047, 8.075], [0.4, 2.81, 6.838], [0.291, 0.921, 10.43], [2.182, 4.626, 6.379], [4.135, 6.879, 11.014], [8.03, 1.687, 11.702], [7.006, 9.18, 5.664], [5.868, 2.868, 6.354], [1.496, 6.551, 8.148], [10.315, 5.756, 6.319], [2.61, 10.194, 11.97], [6.147, 8.31, 10.152], [8.16, 8.385, 6.498], [8.147, 0.194, 11.148], [9.692, 10.299, 10.861], [10.125, 0.452, 6.447], [8.85, 5.644, 6.988], [1.766, 0.293, 10.68], [0.329, 9.528, 6.537], [1.943, 7.976, 10.214], [4.987, 1.571, 8.413], [0.054, 2.213, 11.42], [1.971, 6.653, 12.589], [9.874, 1.693, 7.419], [2.996, 0.858, 13.016], [7.694, 9.725, 12.369], [2.157, 7.042, 5.639], [5.867, 7.842, 12.691], [5.027, 8.178, 11.386], [2.124, 5.343, 10.41], [8.231, 8.704, 14.68], [5.635, 9.435, 7.829], [4.702, 1.822, 6.821], [6.578, 3.609, 8.715], [3.113, 8.473, 7.692], [2.549, 6.704, 11.074], [6.961, 4.428, 19.199], [1.97, 3.516, 8.727], [2.795, 3.932, 10.037], [10.328, 1.296, 8.903], [8.047, 4.34, 6.524], [5.294, 2.781, 9.485], [7.188, 3.207, 7.246], [5.518, 9.542, 6.216], [3.42, 2.908, 23.311], [-0.081, 1.438, 24.704], [2.35, 1.739, 14.858], [6.915, 2.908, 23.315], [5.164, 5.396, 25.08], [5.17, 7.837, 25.131], [0.425, 1.883, 18.921], [5.171, 10.645, 25.077], [3.076, 4.607, 19.33], [6.002, 9.958, 14.387], [8.619, 9.407, 21.472], [3.517, 10.735, 20.955], [7.749, 1.674, 20.249], [3.298, 3.858, 21.056], [-0.084, 5.436, 23.124], [-0.086, 8.159, 23.318], [-0.076, 10.687, 23.119], [1.896, 2.145, 16.806], [1.672, 10.642, 25.075], [6.303, 2.23, 18.581], [3.417, 5.437, 23.125], [1.822, 8.409, 19.467], [-0.083, 2.911, 23.317], [6.911, 5.446, 20.937], [2.852, 2.029, 20.751], [3.417, 8.157, 23.321], [8.665, 5.396, 25.079], [0.471, 7.114, 20.103], [6.922, 8.155, 23.312], [4.892, 10.667, 15.87], [1.308, 10.851, 17.734], [2.108, 9.28, 21.293], [1.671, 2.584, 25.127], [3.42, 1.438, 24.702], [6.984, 10.498, 21.001], [8.663, 7.84, 25.138], [0.076, 9.608, 19.172], [8.913, 7.368, 17.824], [1.431, 4.35, 21.512], [3.423, 10.682, 23.12], [6.918, 6.689, 24.708], [8.666, 4.026, 23.606], [5.25, 4.213, 21.447], [1.388, 8.653, 17.368], [5.322, 0.981, 19.918], [10.303, 10.683, 16.436], [6.916, 1.44, 24.706], [8.667, 9.276, 23.603], [5.178, 9.492, 21.402], [1.665, 5.392, 25.079], [8.671, 10.648, 25.071], [8.561, 6.661, 20.832], [10.28, 5.494, 21.029], [1.667, 9.273, 23.603], [0.569, 2.58, 14.423], [4.484, 1.942, 14.997], [5.862, 6.803, 19.936], [5.165, 2.589, 25.134], [5.166, 4.028, 23.606], [5.17, 9.274, 23.604], [1.661, 7.834, 25.133], [6.918, 10.685, 23.122], [-0.087, 6.688, 24.709], [9.058, 8.361, 19.723], [10.094, 4.562, 19.176], [1.668, 4.026, 23.604], [3.414, 6.687, 24.711], [8.344, 2.669, 17.869], [8.665, 2.588, 25.133], [6.918, 5.433, 23.124], [9.322, 2.725, 19.642], [3.02, 10.153, 18.997], [7.923, 3.853, 15.417], [9.936, 8.52, 16.266], [4.937, 8.674, 16.605], [5.2, 8.917, 18.84], [-0.07, 4.555, 16.359], [5.069, 3.396, 17.612], [6.241, 5.865, 16.661], [4.662, 4.351, 15.536], [8.224, 0.939, 14.409], [7.973, 7.302, 12.203], [6.097, 7.455, 15.025], [3.998, 9.46, 11.474], [1.471, 3.982, 17.929], [2.886, 3.027, 11.312], [9.376, 2.147, 15.785], [2.826, 5.263, 16.653], [8.3, 5.122, 17.365], [4.848, 5.528, 18.454], [7.698, 6.017, 13.946], [4.505, 2.593, 12.688], [8.755, 4.083, 21.388], [2.852, 10.474, 15.888], [4.255, 6.489, 14.785], [3.443, 7.429, 18.624], [2.927, 3.668, 14.205], [6.056, 3.976, 13.578], [2.96, 7.481, 16.282], [6.038, 0.695, 17.344], [1.065, 4.742, 14.529], [7.299, 9.34, 19.321]]}, "notes_on_the_results": {"known_limit": "Where our DFT code holds a lanthanide's 4f shell in the core, it uses pslibrary's PAW files with an added f projector. That projector was set by agreement with VASP, so a repeat in VASP isn't wholly independent. "}, "run_times": ["melt and quench of 2 cells with the learned potential PET-MAD, 64 runs (174 atoms): 2,714 to 5,619 s each on 4 vCPUs (AMD EPYC, Intel Xeon).", "r²SCAN relaxation in our DFT code, 128 runs (174 atoms): 144 to 793 s each on 16 vCPUs (AMD EPYC, Intel Xeon).", "HSE06 single point in our DFT code, 4 runs (174 atoms): 538 to 1,112 s each on 16 vCPUs (AMD EPYC, Intel Xeon)."]}